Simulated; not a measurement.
{"formula": "WCr3Ni12", "space_group": "P4/mmm", "property": "magnetocrystalline anisotropy and orbital moments", "method": {"name": "r²SCAN with spin–orbit coupling, in the projected form, by second variation, summed by tetrahedra", "program": "dft", "known_error": "On 20 ferromagnetic metals in our tests, given their measured structures and orders, it had the measured easy direction for 16 and the anisotropy constant within a factor of two for 10, but another order can reverse its sign. r²SCAN has no unique form for spins that can tilt. On 60 random magnets with small cells, in the DFT code but with smearing, older PAW data and coarser k-meshes, the spin–orbit part in its multicollinear form, which we trust less, differed from the projected form's by a median of 21%, and had the other sign for 6. In the projected form, second variation came within 10% of self-consistent runs for 56 of the 58 of those that had both."}, "notes": ["The anisotropy field is 2K/M, the magnetic hardness is √(K/μ₀M²), and the bound on the energy product is for a coercivity as large as that field.", "With so heavy an element, second variation can be a third off a self-consistent result.", "The anisotropy is for 0 K, and includes the dipolar energy. We haven't tested the orbital moments against measurements.", "An element's sites are numbered as they come in the structure.", "The remaining notes are on the crystal's structure and ground state.", "r²SCAN puts the magnetic metals Cr, Fe and Co too low in energy beside many of their compounds, so one that has been made can seem unstable, most of all where that element is among its competing phases.", "r²SCAN can give a metal moments that are too large, or that the real one lacks, and can choose the wrong order."], "values": {"anisotropy_constant_MJ_per_m3": 0.51, "anisotropy_energy_meV_per_magnetic_atom": 0.19, "easy_axis": "c", "direction_is_clear_of_the_k_point_error": true, "anisotropy_field_T": 2.3, "magnetic_hardness_parameter": 1.44, "bound_on_the_energy_product_kJ_per_m3": 62, "spin_magnetisation_T": 0.56, "orbital_moments_μB": {"spins along c": {"W": -0.059, "Cr1": 0.006, "Cr2": 0.018, "Ni1": 0.007, "Ni2": 0.025, "Ni3": 0.016, "Ni4": -0.005, "Ni5": 0.028}, "spins along a": {"W": -0.043, "Cr1": 0.007, "Cr2": 0.014, "Ni1": 0.004, "Ni2": 0.024, "Ni3": 0.019, "Ni4": 0.001, "Ni5": 0.026}}}, "structure": {"cell": {"a": 3.559, "c": 14.175}, "sites": [["W", "1a", 0, 0, 0], ["Cr", "1b", 0, 0, 0.5], ["Cr", "2g", 0, 0, 0.2562], ["Ni", "1c", 0.5, 0.5, 0], ["Ni", "1d", 0.5, 0.5, 0.5], ["Ni", "2h", 0.5, 0.5, 0.2503], ["Ni", "4i", 0, 0.5, 0.1244], ["Ni", "4i", 0, 0.5, 0.3767]], "relaxed_in": "r²SCAN", "starting_structure": "a calculated one from the Alexandria database"}, "ground_state": {"method": "r²SCAN", "program": "dft", "energy_above_hull_meV_per_atom": 36, "magnetic_order": "ferromagnetic"}, "notes_on_the_results": {"notes": ["Spin–orbit coupling is added to the collinear state by second variation. In r²SCAN the spin moments within atomic spheres are W 0.12, Cr1 2.60, Cr2 2.80, Ni1 0.04, Ni2 −0.18, Ni3 −0.05, Ni4 0.08, Ni5 −0.14 μB.", "The easy axis is c. Spins at right angles to it, along a, cost 0.192 meV per magnetic atom more, so K = 0.51 MJ/m³, to within about 0.05 from the k-points and how they are summed.", "In meV per magnetic atom, the energy along a less that along c is made of +0.162 from spin–orbit coupling in second variation with smearing, +0.040 from removing the smearing and −0.010 from the dipolar fields between the atoms (without a sample's shape). Half the change in each element's spin–orbit energy is W +0.141, Cr −0.040, Ni +0.026. That splits what two elements cause together equally between them, and would add up to the first part if second order were exact.", "Orbital moments are means over a site's atoms, projected on orthogonalised (Löwdin) atomic orbitals, in second variation, and positive where parallel to the atom's spin.", "The dipolar part is summed over the spin density of the run without spin–orbit coupling. It leaves out each atom's field on itself, taking an atom to be all the points that lie nearest to it.", "In its projected form, r²SCAN sees the spin density only along the direction that is being tested, so a tilt of the spins away from that direction has no exchange field.", "The finest k-mesh has 2,904 points. The directions' energies are summed on it by tetrahedra, which have no smearing but converge more slowly with the k-mesh. The density, the spin and orbital moments and the elements' shares have a Gaussian smearing of 0.1 eV. The PAW data and the cutoff, of 528 eV, are the defaults of the DFT code."]}, "run_times": {"this_property": ["r²SCAN single point (16 atoms, 363 k-points, spin-polarised): 37 s on 8 vCPUs (Intel Xeon).", "NumPy and SciPy, dipolar sum over the spin density: 7 s on 8 vCPUs (Intel Xeon).", "r²SCAN single point with force-theorem magnetic anisotropy, continued from the converged state (16 atoms, 363 k-points, 2,904-point k-mesh for the non-self-consistent bands, spin-polarised): 11 min on 8 vCPUs (Intel Xeon).", "Together these used 90 vCPU-minutes."]}}